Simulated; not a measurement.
{"formula": "K2MgCoF6", "space_group": "P4/mmm", "property": "magnetic ground state among collinear orders", "method": {"name": "r²SCAN+U (U = 2.3 eV on Co)", "program": "dft", "known_error": "On oxides and halides with a U in our tests, it told rightly whether a magnet has a net moment or is an antiferromagnet in 158 of 184, missed measured ordered moments by 0.3 μB on average, and gave an order to 10 of 11 that really have none. Its competing phases and elements may have used any of our builds. Put on one zero, their energies agreed within 0.13 meV per atom in nine of ten, but about one magnetic run in fifty ended in another state."}, "notes": ["The moments are spins alone, and a site's is that within a sphere whose radius is about 0.4 of its atom's shortest bond.", "In our tests on five chlorides and bromides, the gap in r²SCAN with a U was up to 1.5 eV too narrow. We have tested no fluoride, whose gap may be several eV too narrow."], "caution": "Some of these results are doubtful; see the notes after them.", "values": {"magnetic_order": "antiferromagnetic", "kind_of_order_is_decided_in_this_method": true, "net_moment_μB_per_formula_unit": 0.0, "site_moments_μB": {"Co": [2.62, -2.62]}, "list_of_orders": [{"order": "the ground state's order (spins opposed in all of the Co–Co pairs at 4.03 Å and all at 8.05 Å)", "energy_meV_per_magnetic_atom": -37}, {"order": "spins opposed in all of the Co–Co pairs at 4.03 Å and none at 8.05 Å", "energy_meV_per_magnetic_atom": -37}, {"order": "spins opposed in half of the Co–Co pairs at 4.03 Å and all at 8.05 Å", "energy_meV_per_magnetic_atom": -18.9}, {"order": "spins opposed in half of the Co–Co pairs at 4.03 Å and none at 8.05 Å", "energy_meV_per_magnetic_atom": -18.9}, {"order": "parallel spins", "energy_meV_per_magnetic_atom": 0}]}, "structure": {"cell": {"a": 4.026, "c": 8.048}, "sites": [["K", "2g", 0, 0, 0.2497], ["Mg", "1c", 0.5, 0.5, 0], ["Co", "1d", 0.5, 0.5, 0.5], ["F", "2e", 0, 0.5, 0.5], ["F", "2f", 0, 0.5, 0], ["F", "2h", 0.5, 0.5, 0.2455]], "relaxed_in": "r²SCAN+U (U = 2.3 eV on Co)", "starting_structure": "a calculated one, made by putting other elements into a structure from the Materials Project or the Crystallography Open Database and relaxing it with the learned potential PET-OMat"}, "ground_state": {"method": "r²SCAN+U", "program": "dft", "energy_above_hull_meV_per_atom": 2}, "notes_on_the_results": {"notes": ["By their coarse meshes of k-points, the list's energies can be several meV off.", "Spins are opposed in all of the Co–Co pairs at 4.03 Å and in none at 5.69 Å. The spins form alternating (111) layers, 2.7 Å apart. The pairs that F bridges at over 140° are Co–F–Co at 4.03 Å (180°), all opposed.", "This is the lowest state found from seven collinear starts. The list's distances and energies, per Co, are from rougher runs with fewer k-points, on the structure relaxed from parallel spins. With the two compared states relaxed and with the full k-points, this state lies 37 meV per Co below parallel spins. The list leaves out further states, from 0.0 up.", "The electrons with a U may settle in several states, and this is the lowest that a search found in this cell. The orbitals with a U have less symmetry than the starting structure, and the atoms were free to follow. A run that starts from free atoms' orbitals, with high parallel spins, ends instead in a metal. That lies 92 meV per atom above the lowest state that a search of the orbitals finds, with both on a starting guess that a learned potential had relaxed and DFT hadn't."]}}